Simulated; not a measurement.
{"formula": "AuSb3", "space_group": "R-3m", "property": "optical response and colour of a metal", "method": {"name": "r²SCAN+rVV10", "program": "dft", "known_error": "In our tests on 21 metals, its reflectance near 633 nm missed the measured one by 4 percentage points in the median, but by 19 to 28 in copper, TiN and AuAl₂, and in an earlier test by 38 in VN."}, "notes": ["The spectrum is that of independent particles, without local fields or spin–orbit coupling. The free electrons' damping isn't calculated, but taken as 0.1 eV. The transitions between bands are smeared by 0.1 eV, and their lifetimes, which would smooth peaks and dips, are left out.", "A reflectance is a flat surface's at normal incidence, and the colour is that of its mirror reflection in daylight. They and ε are means over polarisations. The film is free-standing and has that mean ε, and the sunlight is AM1.5G. The sphere is far smaller than the wavelength, and a value for a range is a mean over photon energy.", "r²SCAN+rVV10 puts the filled d bands of Au too high, so any transitions from them begin too low, in a true metal by some tenths of an eV.", "The lowest plasmon is taken as the first energy at which ε₁ rises through zero with an ε₂ under 2, or under 5 if that zero is sharp. The strongest peak of energy loss can lie far higher. Over 8 eV ε₁ often grazes zero, so the plasmon can be many eV wide, and another zero could have counted. Its energy hasn't been tested against measurement."], "structure": {"cell": {"a": 4.166, "c": 20.38}, "sites": [["Au", "3a", 0, 0, 0], ["Sb", "3b", 0, 0, 0.5], ["Sb", "6c", 0, 0, 0.259]], "relaxed_in": "r²SCAN+rVV10", "starting_structure": "a calculated one from the Alexandria database"}, "values": {"unscreened_plasma_energy_of_free_electrons_eV": 8.95, "least_unscreened_plasma_energy_over_polarisations_eV": 8.74, "polarisation_of_plasmon_and_onset": "none, as they are those of the mean ε", "lowest_plasmon_eV": 15.49, "interband_onset_eV": null, "reflectance_percent": {"450 nm": 88, "550 nm": 88, "633 nm": 88, "650 nm": 88}, "permittivity_at_633_nm": {"ε1": -40, "ε2": 19}, "interband_ε2": {"0.5 eV": 150, "0.75 eV": 71, "1 eV": 55, "1.25 eV": 49, "1.5 eV": 42, "2 eV": 17, "3 eV": 4.5, "5 eV": 2.1}, "plasmonic_quality_−ε1/ε2_at_633_nm": 2.1, "colour_CIELAB": {"L*": 95, "a*": 0, "b*": 0, "C*": 0}, "sunlight_absorbed_by_an_opaque_piece_percent": 12, "daylight_through_a_10_nm_film_percent": 14, "width_of_hyperbolic_range_eV": 0.0, "absorption_of_a_small_sphere_in_water_um2_per_um3": {"400 to 700 nm": 4.5, "700 to 1350 nm": 1.3}, "mean_interband_ε2_from_800_to_2500_nm": 66}, "ground_state": {"method": "r²SCAN+rVV10", "program": "dft", "energy_above_hull_meV_per_atom": 43, "magnetic_order": "none"}, "notes_on_the_results": {"notes": ["The free electrons' plasma energy is 8.95 eV (8.7 across c and 9.4 along c). With the transitions between bands, the lowest plasmon lies at 15.49 eV, where the mean ε₁ rises through zero and ε₂, with the free electrons' part, is 0.61.", "Up to 8 eV, the mean ε₂ of the transitions between bands has local peaks of 4.9 at 6.1 eV and 4.3 at 7.0 eV. It is already over 1 at 0.3 eV, the lowest energy that is looked at, so no onset is given. A clear window, in which it stays under 1 just above the plasmon, is looked for only where the plasmon lies under 5 eV.", "At 633 nm, depending on the polarisation, it reflects 87% across c and 90% along c, a contrast of 4 points by the unrounded values.", "Between 0.5 and 5 eV, a small sphere of it in water absorbs with its most prominent peak at 4.72 eV, where its cross-section for each volume is 317 μm² per μm³ and ε is −3.5 + 1.6i. The sphere's plasmon needs ε₁ near −3.5 and a small ε₂."]}, "run_times": {"this_property": ["r²SCAN+rVV10 single point with independent-particle optics (4 atoms, 784 k-points, 63 bands, k·p interpolation between the k-points): 73 s on 4 vCPUs (Intel Xeon)."]}}